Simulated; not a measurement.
{"formula": "Sr3Ca5Mn3Fe5O24", "space_group": "P1", "property": "Bader charges", "method": {"name": "r²SCAN+U (U = 1.7 eV on Mn and 2.5 eV on Fe), with Bader's analysis of the density", "program": "our DFT code", "known_error": "In our tests on over 100 crystals, our DFT code's and VASP's mean charges of an element differed by 0.01 e in the median, and by about 0.3 e at most, in perchlorates, where our DFT code's match a calculation with all the electrons."}, "notes": ["Sites are numbered by element in the order of the structure's list, and are given only where an element's atoms differ by 0.05 e or more.", "A Bader charge is not an oxidation state: in a salt it's usually smaller, and in an alloy it also counts how the atoms share the space.", "Our own script averages the atoms' charges, and gives any maximum of the density on a bond between two like atoms of a non-metal or metalloid to those atoms.", "Electrons between the atoms, as in an electride, count as an atom's unless the density has a maximum there.", "The remaining notes are on the crystal's structure and ground state.", "r²SCAN+U can choose the wrong magnetic order, or give one to a crystal that really has none."], "caution": "The crystal's structure or ground state is in some doubt; see the notes after the results.", "structure": {"cell": {"a": 7.572, "b": 7.567, "c": 7.607, "alpha": 90.08, "beta": 90.01, "gamma": 89.99}, "sites": [["Sr", "1a", 0, 0, 0], ["Sr", "1a", 0.0001, 0.4981, 0.4976], ["Sr", "1a", 1.0005, -0.0041, 0.5], ["Ca", "1a", -0.0002, 0.4894, 0.0016], ["Ca", "1a", 0.4997, 0.5209, 0.0225], ["Ca", "1a", 0.4999, 0.514, 0.5252], ["Ca", "1a", 0.4995, 1.0203, 0.0255], ["Ca", "1a", 0.5004, 1.0171, 0.5198], ["Mn", "1a", 0.2534, 0.2577, 0.258], ["Mn", "1a", 0.2542, 0.7541, 0.2584], ["Mn", "1a", 0.746, 0.7541, 0.2583], ["Fe", "1a", 0.2533, 0.2555, 0.7606], ["Fe", "1a", 0.2534, 0.7546, 0.7607], ["Fe", "1a", 0.7468, 0.2574, 0.2583], ["Fe", "1a", 0.7467, 0.255, 0.7608], ["Fe", "1a", 0.7469, 0.7543, 0.7606], ["O", "1a", -0.0003, 0.7271, 0.7892], ["O", "1a", 0.0007, 0.7831, 0.2382], ["O", "1a", 0.0015, 0.2298, 0.2733], ["O", "1a", 0.2366, 0.2299, 0.0104], ["O", "1a", 0.2174, 0.5059, 0.2226], ["O", "1a", 0.2807, 0.5052, 0.788], ["O", "1a", 0.2879, 0.7837, 0.0111], ["O", "1a", 0.2315, 1.0039, 0.7343], ["O", "1a", 0.2773, 0.283, 0.507], ["O", "1a", 0.2318, 0.7284, 0.5075], ["O", "1a", 0.2914, 1.0047, 0.2855], ["O", "1a", 0.4987, 0.2902, 0.2322], ["O", "1a", 0.4997, 0.7082, 0.2839], ["O", "1a", 0.5003, 0.7762, 0.7241], ["O", "1a", 0.5024, 0.2215, 0.7775], ["O", "1a", 0.7232, 0.2812, 0.5111], ["O", "1a", 0.7685, 0.7299, 0.5075], ["O", "1a", 0.7109, 1.0037, 0.283], ["O", "1a", 0.7698, 0.0055, 0.7347], ["O", "1a", 0.7638, 0.2321, 1.0064], ["O", "1a", 0.7178, 0.5035, 0.7871], ["O", "1a", 0.7817, 0.5075, 0.2251], ["O", "1a", 0.7124, 0.7828, 0.011], ["O", "1a", 0.9974, 0.2795, 0.7484]], "relaxed_in": "r²SCAN+U (U = 1.7 eV on Mn and 2.5 eV on Fe)", "starting_structure": "a calculated one from the Materials Project"}, "values": {"mean_charges_e": {"Sr": 1.61, "Ca": 1.62, "Mn": 1.99, "Fe": 1.97, "O": -1.2}, "charges_of_unlike_sites_e": {"O1": -1.21, "O2": -1.23, "O3": -1.23, "O4": -1.2, "O5": -1.2, "O6": -1.19, "O7": -1.2, "O8": -1.19, "O9": -1.23, "O10": -1.2, "O11": -1.22, "O12": -1.19, "O13": -1.18, "O14": -1.16, "O15": -1.16, "O16": -1.21, "O17": -1.21, "O18": -1.22, "O19": -1.18, "O20": -1.18, "O21": -1.18, "O22": -1.2, "O23": -1.2, "O24": -1.21}, "mean_basin_volumes_Å3": {"Sr": 14.6, "Ca": 11.3, "Mn": 6.7, "Fe": 6.6, "O": 11.8}}, "ground_state": {"method": "r²SCAN+U", "program": "our DFT code", "energy_above_hull_meV_per_atom": 28, "magnetic_order": "ferromagnetic", "kind_of_order_is_decided_in_this_method": false}, "notes_on_the_results": {"notes": ["The remaining notes are on the crystal's structure and ground state.", "The crystal's relaxation moved far from the starting structure.", "The magnetic order is undecided, since the lowest states are too close to rank with confidence.", "The crystal comes out as a metal with its U, which suits insulators: a U favours moments, and an order of charges or orbitals that would open a gap can be missed."]}, "run_times": {"this_property": ["Our DFT code, r²SCAN+U single point with Bader charges (40 atoms, 200 k-points, spin-polarised): 17 min on 16 vCPUs (Intel Xeon)."]}}